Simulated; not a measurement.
{"material": "amorphous P₀.₈Dy₀.₂O₁.₆₇N₀.₄₂ on GaN", "family": "amorphous insulators on GaN and silicon carbide", "design": {"channel": "GaN", "host": "P", "guest": "Dy", "share": 0.2, "nitrogen": 0.2}, "what": "one periodic stack of amorphous P₀.₈Dy₀.₂O₁.₆₇N₀.₄₂ and GaN(0001), with two interfaces", "formula": "Dy8Ga120H18N138O74P32", "method": "Quenched from the melt with the learned potential PET-MAD, and partly relaxed in r²SCAN (our DFT code) with the channel's inner planes held. The barriers use this stack's line-up, HSE06 edges for the channel, and dielectric-dependent PBE0 edges for the vibrating glass. The channel is two mirrored halves, whose backs are capped with hydrogen and face each other across a gap.", "check_against_measurements": {"summary": "Barriers for holes were compared with 18 photoemission values from three groups, mostly of simple oxides on GaN. A change of insulator within one group's values was 0.63 eV off, against 1.03 eV for predicting no change, but among the metal oxides alone it was hardly better than predicting no change. Barriers for electrons failed the same check (1.6 eV off, no better than no change), and oxynitrides, the interface's own dipole and the other properties are unchecked.", "properties": {"barrier for holes": {"bar": "missed, with an error in a change of 0.63 eV, where 0.5 was allowed and predicting no change gives 1.03", "least_change_taken_as_resolved": "0.65 eV"}}, "failed": {"barrier for electrons": "an error in a change of 1.63 eV, against a bar of 0.50 and 1.60 for predicting no change"}}, "known_limit": "Against 12 measured cases on GaN and SiC, ten of this method's conduction edges were within about 0.8 eV, as often high as low. MgO's was about 3 eV too low, and that of an oxide of Al and Ti 1.5 eV too high. So a change in the barrier for electrons between insulators was no better than predicting none. Where our DFT code holds a lanthanide's 4f shell in the core, it uses pslibrary's PAW files with an added f projector. That projector was set by agreement with VASP, so a repeat in VASP isn't wholly independent.", "caveats": ["The learned potential treated Dy as Y. DFT has Dy with its 4f shell in the core, so the edges leave out any 4f levels.", "By our own rule, a cell is partly crystallised if its cations' strongest Bragg peak is over half a perfect crystal's. Glassy ones have 0.15 to 0.4 of it, and some lie between.", "The hybrid's gaps of these glasses can miss those of real films by about 2 eV either way. Silica's is 9.9 eV against a measured 8.9 (Afanas'ev and Stesmans, 2000), and MgO's barriers on GaN are 2.3 eV for holes and 0.1 for electrons, against a measured 1.2 and 2.8 (Supardan and colleagues, 2019)."], "quench_ps": 13.8, "partly_crystallised": false, "strongest_bragg_peak_of_the_cations": 0.162, "barriers_ev": {"electrons": 4.876, "holes": 0.035}, "r2scan_gap_at_one_k_point_ev": 0.096, "largest_force_left_ev_angstrom": 0.041, "structure_from_learned_potential": {"lattice_angstrom": [[9.567, 5.524, 0.0], [-9.567, 5.524, 0.0], [0.0, 0.0, 50.6]], "sites_fractional": [["Ga", 0.0019, 0.5033, 0.5505], ["Ga", 0.1675, 0.8363, 0.5547], ["Ga", 0.0065, 0.0016, 0.5548], ["Ga", 0.1757, 0.3344, 0.5565], ["Ga", 0.3294, 0.6692, 0.5533], ["Ga", 0.3378, 0.1689, 0.5535], ["Ga", 0.5037, 0.5025, 0.5533], ["Ga", 0.6633, 0.839, 0.5586], ["Ga", 0.5093, 0.0071, 0.5563], ["Ga", 0.6722, 0.3339, 0.5529], ["Ga", 0.8322, 0.6656, 0.5519], ["Ga", 0.8425, 0.1684, 0.5565], ["N", 0.1659, 0.6714, 0.5401], ["N", 0.3375, 0.0016, 0.5429], ["N", 0.1701, 0.169, 0.5417], ["N", 0.3357, 0.504, 0.5423], ["N", 0.4989, 0.8352, 0.5427], ["N", 0.5062, 0.3359, 0.541], ["N", 0.6676, 0.6738, 0.5431], ["N", 0.8359, 0.9984, 0.5434], ["N", 0.6784, 0.171, 0.5416], ["N", 0.8349, 0.5015, 0.5398], ["N", 0.9996, 0.8321, 0.5416], ["N", 0.0089, 0.3374, 0.5432], ["Ga", 0.1671, 0.6681, 0.5021], ["Ga", 0.3345, 0.0001, 0.5036], ["Ga", 0.1669, 0.1671, 0.5032], ["Ga", 0.3329, 0.5001, 0.5033], ["Ga", 0.5006, 0.8341, 0.5038], ["Ga", 0.5009, 0.3336, 0.5027], ["Ga", 0.6663, 0.6686, 0.5035], ["Ga", 0.8331, 0.9992, 0.5042], ["Ga", 0.6685, 0.1668, 0.5033], ["Ga", 0.8329, 0.4999, 0.5018], ["Ga", 0.0005, 0.8336, 0.5029], ["Ga", 0.001, 0.3325, 0.5035], ["N", 0.0, 0.5, 0.4905], ["N", 0.1667, 0.8333, 0.4905], ["N", 0.0, 0.0, 0.4905], ["N", 0.1667, 0.3333, 0.4905], ["N", 0.3333, 0.6667, 0.4905], ["N", 0.3333, 0.1667, 0.4905], ["N", 0.5, 0.5, 0.4905], ["N", 0.6667, 0.8333, 0.4905], ["N", 0.5, 0.0, 0.4905], ["N", 0.6667, 0.3333, 0.4905], ["N", 0.8333, 0.6667, 0.4905], ["N", 0.8333, 0.1667, 0.4905], ["Ga", 0.0, 0.5, 0.4518], ["Ga", 0.1667, 0.8333, 0.4518], ["Ga", 0.0, 0.0, 0.4518], ["Ga", 0.1667, 0.3333, 0.4518], ["Ga", 0.3333, 0.6667, 0.4518], ["Ga", 0.3333, 0.1667, 0.4518], ["Ga", 0.5, 0.5, 0.4518], ["Ga", 0.6667, 0.8333, 0.4518], ["Ga", 0.5, 0.0, 0.4518], ["Ga", 0.6667, 0.3333, 0.4518], ["Ga", 0.8333, 0.6667, 0.4518], ["Ga", 0.8333, 0.1667, 0.4518], ["N", 0.1667, 0.6667, 0.4392], ["N", 0.3333, 1.0, 0.4392], ["N", 0.1667, 0.1667, 0.4392], ["N", 0.3333, 0.5, 0.4392], ["N", 0.5, 0.8333, 0.4392], ["N", 0.5, 0.3333, 0.4392], ["N", 0.6667, 0.6667, 0.4392], ["N", 0.8333, 1.0, 0.4392], ["N", 0.6667, 0.1667, 0.4392], ["N", 0.8333, 0.5, 0.4392], ["N", 0.0, 0.8333, 0.4392], ["N", 1.0, 0.3333, 0.4392], ["Ga", 0.1667, 0.6667, 0.4005], ["Ga", 0.3333, 1.0, 0.4005], ["Ga", 0.1667, 0.1667, 0.4005], ["Ga", 0.3333, 0.5, 0.4005], ["Ga", 0.5, 0.8333, 0.4005], ["Ga", 0.5, 0.3333, 0.4005], ["Ga", 0.6667, 0.6667, 0.4005], ["Ga", 0.8333, 1.0, 0.4005], ["Ga", 0.6667, 0.1667, 0.4005], ["Ga", 0.8333, 0.5, 0.4005], ["Ga", 0.0, 0.8333, 0.4005], ["Ga", 1.0, 0.3333, 0.4005], ["N", 0.0, 0.5, 0.3879], ["N", 0.1667, 0.8333, 0.3879], ["N", 0.0, 0.0, 0.3879], ["N", 0.1667, 0.3333, 0.3879], ["N", 0.3333, 0.6667, 0.3879], ["N", 0.3333, 0.1667, 0.3879], ["N", 0.5, 0.5, 0.3879], ["N", 0.6667, 0.8333, 0.3879], ["N", 0.5, 0.0, 0.3879], ["N", 0.6667, 0.3333, 0.3879], ["N", 0.8333, 0.6667, 0.3879], ["N", 0.8333, 0.1667, 0.3879], ["Ga", 0.0, 0.5, 0.3492], ["Ga", 0.1667, 0.8333, 0.3492], ["Ga", 0.0, 0.0, 0.3492], ["Ga", 0.1667, 0.3333, 0.3492], ["Ga", 0.3333, 0.6667, 0.3492], ["Ga", 0.3333, 0.1667, 0.3492], ["Ga", 0.5, 0.5, 0.3492], ["Ga", 0.6667, 0.8333, 0.3492], ["Ga", 0.5, 0.0, 0.3492], ["Ga", 0.6667, 0.3333, 0.3492], ["Ga", 0.8333, 0.6667, 0.3492], ["Ga", 0.8333, 0.1667, 0.3492], ["N", 0.1667, 0.6667, 0.3365], ["N", 0.3333, 1.0, 0.3365], ["N", 0.1667, 0.1667, 0.3365], ["N", 0.3333, 0.5, 0.3365], ["N", 0.5, 0.8333, 0.3365], ["N", 0.5, 0.3333, 0.3365], ["N", 0.6667, 0.6667, 0.3365], ["N", 0.8333, 1.0, 0.3365], ["N", 0.6667, 0.1667, 0.3365], ["N", 0.8333, 0.5, 0.3365], ["N", 0.0, 0.8333, 0.3365], ["N", 1.0, 0.3333, 0.3365], ["H", 0.3333, 1.0, 0.3164], ["H", 0.1667, 0.1667, 0.3164], ["H", 0.3333, 0.5, 0.3164], ["H", 0.5, 0.8333, 0.3164], ["H", 0.6667, 0.6667, 0.3164], ["H", 0.6667, 0.1667, 0.3164], ["H", 0.8333, 0.5, 0.3164], ["H", 0.0, 0.8333, 0.3164], ["H", 1.0, 0.3333, 0.3164], ["Ga", 0.9956, 0.4962, 0.999], ["Ga", 0.1771, 0.8419, 0.9967], ["Ga", 0.0028, 0.009, 0.9973], ["Ga", 0.1693, 0.3342, 0.0027], ["Ga", 0.3337, 0.6647, 0.9991], ["Ga", 0.336, 0.1648, 0.0018], ["Ga", 0.4977, 0.5016, 0.0015], ["Ga", 0.6742, 0.8327, 0.0004], ["Ga", 0.5022, 0.0025, 0.001], ["Ga", 0.6648, 0.3321, 0.0037], ["Ga", 0.8335, 0.6703, 0.0046], ["Ga", 0.8319, 0.1653, 0.0023], ["N", 0.1649, 0.6673, 0.0097], ["N", 0.3343, 0.9978, 0.0143], ["N", 0.1686, 0.1659, 0.013], ["N", 0.3324, 0.5016, 0.014], ["N", 0.504, 0.8322, 0.0109], ["N", 0.4989, 0.336, 0.0133], ["N", 0.6664, 0.6645, 0.0143], ["N", 0.837, 0.0001, 0.0133], ["N", 0.6674, 0.166, 0.0144], ["N", 0.8351, 0.5038, 0.0133], ["N", 0.0049, 0.8391, 0.0091], ["N", 0.0004, 0.3338, 0.0127], ["Ga", 0.1667, 0.6673, 0.0501], ["Ga", 0.3333, 0.9993, 0.0519], ["Ga", 0.1666, 0.1659, 0.0515], ["Ga", 0.3333, 0.5006, 0.052], ["Ga", 0.5006, 0.8331, 0.0507], ["Ga", 0.4991, 0.3336, 0.0519], ["Ga", 0.6658, 0.6664, 0.0525], ["Ga", 0.8343, 0.9997, 0.0515], ["Ga", 0.6664, 0.1655, 0.0524], ["Ga", 0.8342, 0.5002, 0.0522], ["Ga", 0.003, 0.8364, 0.0506], ["Ga", 1.0, 0.3335, 0.0516], ["N", 0.0, 0.5, 0.064], ["N", 0.1667, 0.8333, 0.064], ["N", 0.0, 0.0, 0.064], ["N", 0.1667, 0.3333, 0.064], ["N", 0.3333, 0.6667, 0.064], ["N", 0.3333, 0.1667, 0.064], ["N", 0.5, 0.5, 0.064], ["N", 0.6667, 0.8333, 0.064], ["N", 0.5, 0.0, 0.064], ["N", 0.6667, 0.3333, 0.064], ["N", 0.8333, 0.6667, 0.064], ["N", 0.8333, 0.1667, 0.064], ["Ga", 0.0, 0.5, 0.1027], ["Ga", 0.1667, 0.8333, 0.1027], ["Ga", 0.0, 0.0, 0.1027], ["Ga", 0.1667, 0.3333, 0.1027], ["Ga", 0.3333, 0.6667, 0.1027], ["Ga", 0.3333, 0.1667, 0.1027], ["Ga", 0.5, 0.5, 0.1027], ["Ga", 0.6667, 0.8333, 0.1027], ["Ga", 0.5, 0.0, 0.1027], ["Ga", 0.6667, 0.3333, 0.1027], ["Ga", 0.8333, 0.6667, 0.1027], ["Ga", 0.8333, 0.1667, 0.1027], ["N", 0.1667, 0.6667, 0.1153], ["N", 0.3333, 1.0, 0.1153], ["N", 0.1667, 0.1667, 0.1153], ["N", 0.3333, 0.5, 0.1153], ["N", 0.5, 0.8333, 0.1153], ["N", 0.5, 0.3333, 0.1153], ["N", 0.6667, 0.6667, 0.1153], ["N", 0.8333, 1.0, 0.1153], ["N", 0.6667, 0.1667, 0.1153], ["N", 0.8333, 0.5, 0.1153], ["N", 0.0, 0.8333, 0.1153], ["N", 1.0, 0.3333, 0.1153], ["Ga", 0.1667, 0.6667, 0.154], ["Ga", 0.3333, 1.0, 0.154], ["Ga", 0.1667, 0.1667, 0.154], ["Ga", 0.3333, 0.5, 0.154], ["Ga", 0.5, 0.8333, 0.154], ["Ga", 0.5, 0.3333, 0.154], ["Ga", 0.6667, 0.6667, 0.154], ["Ga", 0.8333, 1.0, 0.154], ["Ga", 0.6667, 0.1667, 0.154], ["Ga", 0.8333, 0.5, 0.154], ["Ga", 0.0, 0.8333, 0.154], ["Ga", 1.0, 0.3333, 0.154], ["N", 0.0, 0.5, 0.1666], ["N", 0.1667, 0.8333, 0.1666], ["N", 0.0, 0.0, 0.1666], ["N", 0.1667, 0.3333, 0.1666], ["N", 0.3333, 0.6667, 0.1666], ["N", 0.3333, 0.1667, 0.1666], ["N", 0.5, 0.5, 0.1666], ["N", 0.6667, 0.8333, 0.1666], ["N", 0.5, 0.0, 0.1666], ["N", 0.6667, 0.3333, 0.1666], ["N", 0.8333, 0.6667, 0.1666], ["N", 0.8333, 0.1667, 0.1666], ["Ga", 0.0, 0.5, 0.2053], ["Ga", 0.1667, 0.8333, 0.2053], ["Ga", 0.0, 0.0, 0.2053], ["Ga", 0.1667, 0.3333, 0.2053], ["Ga", 0.3333, 0.6667, 0.2053], ["Ga", 0.3333, 0.1667, 0.2053], ["Ga", 0.5, 0.5, 0.2053], ["Ga", 0.6667, 0.8333, 0.2053], ["Ga", 0.5, 0.0, 0.2053], ["Ga", 0.6667, 0.3333, 0.2053], ["Ga", 0.8333, 0.6667, 0.2053], ["Ga", 0.8333, 0.1667, 0.2053], ["N", 0.1667, 0.6667, 0.218], ["N", 0.3333, 1.0, 0.218], ["N", 0.1667, 0.1667, 0.218], ["N", 0.3333, 0.5, 0.218], ["N", 0.5, 0.8333, 0.218], ["N", 0.5, 0.3333, 0.218], ["N", 0.6667, 0.6667, 0.218], ["N", 0.8333, 1.0, 0.218], ["N", 0.6667, 0.1667, 0.218], ["N", 0.8333, 0.5, 0.218], ["N", 0.0, 0.8333, 0.218], ["N", 1.0, 0.3333, 0.218], ["H", 0.3333, 1.0, 0.2381], ["H", 0.1667, 0.1667, 0.2381], ["H", 0.3333, 0.5, 0.2381], ["H", 0.5, 0.8333, 0.2381], ["H", 0.6667, 0.6667, 0.2381], ["H", 0.6667, 0.1667, 0.2381], ["H", 0.8333, 0.5, 0.2381], ["H", 0.0, 0.8333, 0.2381], ["H", 1.0, 0.3333, 0.2381], ["N", 0.6468, 0.851, 0.5959], ["O", 0.9826, 0.7321, 0.719], ["O", 0.7301, 0.3638, 0.5891], ["P", 0.5358, 0.2525, 0.6787], ["O", 0.4859, 0.3568, 0.9283], ["O", 0.5039, 0.9145, 0.633], ["O", 0.1561, 0.2947, 0.8459], ["O", 0.9215, 0.9908, 0.6871], ["P", 0.8566, 0.9833, 0.8569], ["O", 0.5796, 0.2569, 0.7062], ["O", 0.566, 0.6475, 0.7449], ["O", 0.1031, 0.9203, 0.6842], ["P", 0.2167, 0.5753, 0.8688], ["O", 0.2224, 0.2321, 0.9247], ["P", 0.0825, 0.431, 0.7115], ["O", 0.6827, 0.5601, 0.716], ["O", 0.0436, 0.6817, 0.6731], ["O", 0.5453, 0.7515, 0.9386], ["O", 0.5096, 0.8369, 0.7347], ["O", 0.7486, 0.812, 0.9683], ["O", 0.6571, 0.4905, 0.7606], ["O", 0.9098, 0.5765, 0.7818], ["O", 0.8371, 0.5136, 0.6303], ["O", 0.8121, 0.4838, 0.6894], ["O", 0.7543, 0.8405, 0.8416], ["P", 0.0394, 0.2218, 0.8271], ["N", 0.3884, 0.3208, 0.6318], ["P", 0.362, 0.0279, 0.9525], ["O", 0.4839, 0.0162, 0.9655], ["O", 0.5981, 0.5864, 0.8422], ["O", 0.7689, 0.3188, 0.9249], ["P", 0.006, 0.7691, 0.6895], ["O", 0.7995, 0.5451, 0.9462], ["N", 0.0105, 0.0747, 0.9609], ["N", 0.4306, 0.3796, 0.7325], ["O", 0.4991, 0.4744, 0.5898], ["O", 0.7525, 0.073, 0.6252], ["O", 0.7284, 0.4964, 0.8978], ["P", 0.3117, 0.5183, 0.693], ["P", 0.711, 0.8084, 0.9379], ["N", 0.1502, 0.8086, 0.5934], ["Dy", 0.8649, 0.5354, 0.7395], ["N", 0.7714, 0.0638, 0.8618], ["O", 0.8082, 0.6217, 0.5891], ["Dy", 0.5707, 0.2681, 0.9004], ["O", 0.4988, 0.5465, 0.9665], ["O", 0.9998, 0.1201, 0.6341], ["N", 0.3147, 0.4088, 0.6718], ["P", 0.2484, 0.3016, 0.7899], ["O", 0.6605, 0.1675, 0.8274], ["P", 0.7194, 0.5469, 0.686], ["O", 0.3787, 0.3437, 0.8854], ["O", 0.38, 0.1612, 0.6715], ["P", 0.8574, 0.5638, 0.8095], ["O", 0.3983, 0.0649, 0.9238], ["P", 0.8746, 0.0828, 0.946], ["O", 0.1935, 0.3403, 0.9659], ["O", 0.0256, 0.4743, 0.7348], ["P", 0.8094, 0.6185, 0.9173], ["P", 0.6069, 0.9605, 0.6098], ["O", 0.5268, 0.2776, 0.8521], ["O", 0.2091, 0.706, 0.8683], ["P", 0.1481, 0.6666, 0.603], ["O", 0.9571, 0.0612, 0.8309], ["P", 0.6631, 0.311, 0.8382], ["O", 0.949, 0.3167, 0.6296], ["P", 0.3742, 0.374, 0.9145], ["O", 0.2547, 0.6435, 0.5882], ["Dy", 0.9779, 0.4686, 0.6606], ["O", 0.6707, 0.3193, 0.9682], ["O", 0.3255, 0.6325, 0.9628], ["P", 0.9151, 0.1736, 0.62], ["P", 0.8317, 0.5053, 0.6011], ["O", 0.0827, 0.2487, 0.7978], ["Dy", 0.1486, 0.1231, 0.6695], ["O", 0.6121, 0.2261, 0.656], ["O", 0.9657, 0.317, 0.6954], ["N", 0.7134, 0.4245, 0.8167], ["O", 0.9918, 0.2237, 0.931], ["O", 0.3808, 0.2073, 0.5897], ["P", 0.5695, 0.5082, 0.7401], ["N", 0.8251, 0.7188, 0.679], ["O", 0.2381, 0.3307, 0.5914], ["P", 0.4255, 0.5985, 0.9474], ["O", 0.9291, 0.1727, 0.589], ["O", 0.0866, 0.9977, 0.5873], ["P", 0.2687, 0.3018, 0.7303], ["O", 0.3338, 0.4526, 0.7974], ["N", 0.1833, 0.5486, 0.6894], ["N", 0.7723, 0.3182, 0.8627], ["O", 0.9697, 0.5894, 0.8296], ["O", 0.9363, 0.4398, 0.9642], ["O", 0.2086, 0.9975, 0.6296], ["P", 0.7852, 0.1936, 0.8476], ["Dy", 0.4445, 0.0889, 0.6286], ["P", 0.094, 0.9077, 0.6099], ["O", 0.8151, 0.6865, 0.8132], ["O", 0.8433, 0.6915, 0.8617], ["N", 0.4643, 0.6381, 0.6986], ["O", 0.2935, 0.2192, 0.8068], ["Dy", 0.3936, 0.3992, 0.8408], ["O", 0.9622, 0.6856, 0.91], ["Dy", 0.724, 0.7441, 0.6243], ["O", 0.2241, 0.8892, 0.9608], ["P", 0.75, 0.6942, 0.8409], ["O", 0.1976, 0.1741, 0.7138], ["N", 0.7764, 0.9639, 0.9274], ["P", 0.1196, 0.2229, 0.946], ["P", 0.7898, 0.8563, 0.6835], ["O", 0.9889, 0.5388, 0.5896], ["O", 0.8014, 0.1265, 0.9664], ["O", 0.5275, 0.5889, 0.6414], ["N", 0.7386, 0.7073, 0.9216], ["P", 0.7969, 0.3996, 0.9501], ["O", 0.9257, 0.2684, 0.8296], ["O", 0.2124, 0.2558, 0.7604], ["P", 0.5471, 0.7436, 0.7216], ["N", 0.2238, 0.417, 0.7211], ["O", 0.9352, 0.9714, 0.8788], ["O", 0.3454, 0.1465, 0.9661], ["Dy", 0.9494, 0.571, 0.8727], ["O", 0.9551, 0.8251, 0.6235], ["O", 0.1386, 0.6341, 0.6313], ["P", 0.4478, 0.445, 0.6534], ["N", 0.5752, 0.4328, 0.6711], ["O", 0.0836, 0.4549, 0.8788], ["N", 0.5555, 0.0452, 0.5916], ["O", 0.7052, 0.8459, 0.6596], ["N", 0.3599, 0.5046, 0.9223], ["O", 0.707, 0.8265, 0.7104], ["P", 0.3738, 0.3371, 0.6012], ["O", 0.3386, 0.5663, 0.8598]]}, "structure_after_r2scan": {"lattice_angstrom": [[9.567, 5.524, 0.0], [-9.567, 5.524, 0.0], [0.0, 0.0, 50.6]], "sites_fractional": [["Ga", 0.9991, 0.5014, 0.5508], ["Ga", 0.1639, 0.8339, 0.5553], ["Ga", 0.0029, 0.9998, 0.555], ["Ga", 0.1724, 0.3316, 0.5565], ["Ga", 0.3265, 0.6674, 0.5537], ["Ga", 0.3346, 0.166, 0.5534], ["Ga", 0.5008, 0.4996, 0.5538], ["Ga", 0.6594, 0.8364, 0.5588], ["Ga", 0.5057, 0.0042, 0.5564], ["Ga", 0.6691, 0.331, 0.5526], ["Ga", 0.8293, 0.6635, 0.5518], ["Ga", 0.8384, 0.1655, 0.5567], ["N", 0.1631, 0.6697, 0.5403], ["N", 0.3338, 0.9987, 0.5428], ["N", 0.1674, 0.1666, 0.5415], ["N", 0.3333, 0.5024, 0.5425], ["N", 0.4954, 0.8325, 0.5424], ["N", 0.5034, 0.3337, 0.5408], ["N", 0.6642, 0.6709, 0.543], ["N", 0.8328, 0.9963, 0.5432], ["N", 0.6753, 0.1687, 0.5414], ["N", 0.8327, 0.4996, 0.5396], ["N", 0.9972, 0.8304, 0.5416], ["N", 0.006, 0.3355, 0.5432], ["Ga", 0.1669, 0.6681, 0.5024], ["Ga", 0.3339, 0.9995, 0.5039], ["Ga", 0.1665, 0.1668, 0.5033], ["Ga", 0.3328, 0.5002, 0.5037], ["Ga", 0.5001, 0.8337, 0.504], ["Ga", 0.5006, 0.3334, 0.5028], ["Ga", 0.6657, 0.6684, 0.5038], ["Ga", 0.8327, 0.9988, 0.5044], ["Ga", 0.6682, 0.1665, 0.5033], ["Ga", 0.8328, 0.4998, 0.5019], ["Ga", 0.0003, 0.8335, 0.5032], ["Ga", 0.0007, 0.3323, 0.5038], ["N", 0.0, 0.5, 0.4905], ["N", 0.1667, 0.8333, 0.4905], ["N", 0.0, 0.0, 0.4905], ["N", 0.1667, 0.3333, 0.4905], ["N", 0.3333, 0.6667, 0.4905], ["N", 0.3333, 0.1667, 0.4905], ["N", 0.5, 0.5, 0.4905], ["N", 0.6667, 0.8333, 0.4905], ["N", 0.5, 0.0, 0.4905], ["N", 0.6667, 0.3333, 0.4905], ["N", 0.8333, 0.6667, 0.4905], ["N", 0.8333, 0.1667, 0.4905], ["Ga", 0.0, 0.5, 0.4518], ["Ga", 0.1667, 0.8333, 0.4518], ["Ga", 0.0, 0.0, 0.4518], ["Ga", 0.1667, 0.3333, 0.4518], ["Ga", 0.3333, 0.6667, 0.4518], ["Ga", 0.3333, 0.1667, 0.4518], ["Ga", 0.5, 0.5, 0.4518], ["Ga", 0.6667, 0.8333, 0.4518], ["Ga", 0.5, 0.0, 0.4518], ["Ga", 0.6667, 0.3333, 0.4518], ["Ga", 0.8333, 0.6667, 0.4518], ["Ga", 0.8333, 0.1667, 0.4518], ["N", 0.1667, 0.6667, 0.4392], ["N", 0.3333, 1.0, 0.4392], ["N", 0.1667, 0.1667, 0.4392], ["N", 0.3333, 0.5, 0.4392], ["N", 0.5, 0.8333, 0.4392], ["N", 0.5, 0.3333, 0.4392], ["N", 0.6667, 0.6667, 0.4392], ["N", 0.8333, 1.0, 0.4392], ["N", 0.6667, 0.1667, 0.4392], ["N", 0.8333, 0.5, 0.4392], ["N", 0.0, 0.8333, 0.4392], ["N", 1.0, 0.3333, 0.4392], ["Ga", 0.1667, 0.6667, 0.4005], ["Ga", 0.3333, 1.0, 0.4005], ["Ga", 0.1667, 0.1667, 0.4005], ["Ga", 0.3333, 0.5, 0.4005], ["Ga", 0.5, 0.8333, 0.4005], ["Ga", 0.5, 0.3333, 0.4005], ["Ga", 0.6667, 0.6667, 0.4005], ["Ga", 0.8333, 1.0, 0.4005], ["Ga", 0.6667, 0.1667, 0.4005], ["Ga", 0.8333, 0.5, 0.4005], ["Ga", 0.0, 0.8333, 0.4005], ["Ga", 1.0, 0.3333, 0.4005], ["N", 0.0, 0.5, 0.3879], ["N", 0.1667, 0.8333, 0.3879], ["N", 0.0, 0.0, 0.3879], ["N", 0.1667, 0.3333, 0.3879], ["N", 0.3333, 0.6667, 0.3879], ["N", 0.3333, 0.1667, 0.3879], ["N", 0.5, 0.5, 0.3879], ["N", 0.6667, 0.8333, 0.3879], ["N", 0.5, 0.0, 0.3879], ["N", 0.6667, 0.3333, 0.3879], ["N", 0.8333, 0.6667, 0.3879], ["N", 0.8333, 0.1667, 0.3879], ["Ga", 0.0, 0.5, 0.3492], ["Ga", 0.1667, 0.8333, 0.3492], ["Ga", 0.0, 0.0, 0.3492], ["Ga", 0.1667, 0.3333, 0.3492], ["Ga", 0.3333, 0.6667, 0.3492], ["Ga", 0.3333, 0.1667, 0.3492], ["Ga", 0.5, 0.5, 0.3492], ["Ga", 0.6667, 0.8333, 0.3492], ["Ga", 0.5, 0.0, 0.3492], ["Ga", 0.6667, 0.3333, 0.3492], ["Ga", 0.8333, 0.6667, 0.3492], ["Ga", 0.8333, 0.1667, 0.3492], ["N", 0.1667, 0.6667, 0.3365], ["N", 0.3333, 1.0, 0.3365], ["N", 0.1667, 0.1667, 0.3365], ["N", 0.3333, 0.5, 0.3365], ["N", 0.5, 0.8333, 0.3365], ["N", 0.5, 0.3333, 0.3365], ["N", 0.6667, 0.6667, 0.3365], ["N", 0.8333, 1.0, 0.3365], ["N", 0.6667, 0.1667, 0.3365], ["N", 0.8333, 0.5, 0.3365], ["N", 0.0, 0.8333, 0.3365], ["N", 1.0, 0.3333, 0.3365], ["H", 0.3333, 1.0, 0.3164], ["H", 0.1667, 0.1667, 0.3164], ["H", 0.3333, 0.5, 0.3164], ["H", 0.5, 0.8333, 0.3164], ["H", 0.6667, 0.6667, 0.3164], ["H", 0.6667, 0.1667, 0.3164], ["H", 0.8333, 0.5, 0.3164], ["H", 0.0, 0.8333, 0.3164], ["H", 1.0, 0.3333, 0.3164], ["Ga", 0.9929, 0.4938, 0.9983], ["Ga", 0.1751, 0.8399, 0.9964], ["Ga", 0.0008, 0.0076, 0.9971], ["Ga", 0.1675, 0.3329, 0.0023], ["Ga", 0.3316, 0.6628, 0.9986], ["Ga", 0.3342, 0.1631, 0.0014], ["Ga", 0.4961, 0.5004, 0.0012], ["Ga", 0.6725, 0.8311, 0.0002], ["Ga", 0.5006, 0.0012, 0.0005], ["Ga", 0.6632, 0.3311, 0.0031], ["Ga", 0.8312, 0.669, 0.0031], ["Ga", 0.8297, 0.1635, 0.0019], ["N", 0.1629, 0.6652, 0.0095], ["N", 0.3329, 0.9964, 0.0142], ["N", 0.1673, 0.1651, 0.0129], ["N", 0.3306, 0.5002, 0.0139], ["N", 0.5021, 0.8308, 0.0107], ["N", 0.4972, 0.3345, 0.013], ["N", 0.6648, 0.663, 0.0142], ["N", 0.8352, 0.9986, 0.0133], ["N", 0.6658, 0.1649, 0.0142], ["N", 0.8335, 0.5031, 0.0129], ["N", 0.0032, 0.8377, 0.0091], ["N", 0.9986, 0.3323, 0.0125], ["Ga", 0.1662, 0.667, 0.0499], ["Ga", 0.3331, 0.9992, 0.0517], ["Ga", 0.1665, 0.1659, 0.0513], ["Ga", 0.333, 0.5005, 0.0518], ["Ga", 0.5003, 0.8329, 0.0505], ["Ga", 0.4988, 0.3335, 0.0517], ["Ga", 0.6659, 0.6662, 0.0523], ["Ga", 0.8341, 0.9996, 0.0514], ["Ga", 0.6661, 0.1654, 0.0521], ["Ga", 0.8341, 0.5005, 0.0518], ["Ga", 0.0024, 0.8358, 0.0504], ["Ga", 0.9998, 0.3334, 0.0514], ["N", 0.0, 0.5, 0.064], ["N", 0.1667, 0.8333, 0.064], ["N", 0.0, 0.0, 0.064], ["N", 0.1667, 0.3333, 0.064], ["N", 0.3333, 0.6667, 0.064], ["N", 0.3333, 0.1667, 0.064], ["N", 0.5, 0.5, 0.064], ["N", 0.6667, 0.8333, 0.064], ["N", 0.5, 0.0, 0.064], ["N", 0.6667, 0.3333, 0.064], ["N", 0.8333, 0.6667, 0.064], ["N", 0.8333, 0.1667, 0.064], ["Ga", 0.0, 0.5, 0.1027], ["Ga", 0.1667, 0.8333, 0.1027], ["Ga", 0.0, 0.0, 0.1027], ["Ga", 0.1667, 0.3333, 0.1027], ["Ga", 0.3333, 0.6667, 0.1027], ["Ga", 0.3333, 0.1667, 0.1027], ["Ga", 0.5, 0.5, 0.1027], ["Ga", 0.6667, 0.8333, 0.1027], ["Ga", 0.5, 0.0, 0.1027], ["Ga", 0.6667, 0.3333, 0.1027], ["Ga", 0.8333, 0.6667, 0.1027], ["Ga", 0.8333, 0.1667, 0.1027], ["N", 0.1667, 0.6667, 0.1153], ["N", 0.3333, 1.0, 0.1153], ["N", 0.1667, 0.1667, 0.1153], ["N", 0.3333, 0.5, 0.1153], ["N", 0.5, 0.8333, 0.1153], ["N", 0.5, 0.3333, 0.1153], ["N", 0.6667, 0.6667, 0.1153], ["N", 0.8333, 1.0, 0.1153], ["N", 0.6667, 0.1667, 0.1153], ["N", 0.8333, 0.5, 0.1153], ["N", 0.0, 0.8333, 0.1153], ["N", 1.0, 0.3333, 0.1153], ["Ga", 0.1667, 0.6667, 0.154], ["Ga", 0.3333, 1.0, 0.154], ["Ga", 0.1667, 0.1667, 0.154], ["Ga", 0.3333, 0.5, 0.154], ["Ga", 0.5, 0.8333, 0.154], ["Ga", 0.5, 0.3333, 0.154], ["Ga", 0.6667, 0.6667, 0.154], ["Ga", 0.8333, 1.0, 0.154], ["Ga", 0.6667, 0.1667, 0.154], ["Ga", 0.8333, 0.5, 0.154], ["Ga", 0.0, 0.8333, 0.154], ["Ga", 1.0, 0.3333, 0.154], ["N", 0.0, 0.5, 0.1666], ["N", 0.1667, 0.8333, 0.1666], ["N", 0.0, 0.0, 0.1666], ["N", 0.1667, 0.3333, 0.1666], ["N", 0.3333, 0.6667, 0.1666], ["N", 0.3333, 0.1667, 0.1666], ["N", 0.5, 0.5, 0.1666], ["N", 0.6667, 0.8333, 0.1666], ["N", 0.5, 0.0, 0.1666], ["N", 0.6667, 0.3333, 0.1666], ["N", 0.8333, 0.6667, 0.1666], ["N", 0.8333, 0.1667, 0.1666], ["Ga", 0.0, 0.5, 0.2053], ["Ga", 0.1667, 0.8333, 0.2053], ["Ga", 0.0, 0.0, 0.2053], ["Ga", 0.1667, 0.3333, 0.2053], ["Ga", 0.3333, 0.6667, 0.2053], ["Ga", 0.3333, 0.1667, 0.2053], ["Ga", 0.5, 0.5, 0.2053], ["Ga", 0.6667, 0.8333, 0.2053], ["Ga", 0.5, 0.0, 0.2053], ["Ga", 0.6667, 0.3333, 0.2053], ["Ga", 0.8333, 0.6667, 0.2053], ["Ga", 0.8333, 0.1667, 0.2053], ["N", 0.1667, 0.6667, 0.218], ["N", 0.3333, 1.0, 0.218], ["N", 0.1667, 0.1667, 0.218], ["N", 0.3333, 0.5, 0.218], ["N", 0.5, 0.8333, 0.218], ["N", 0.5, 0.3333, 0.218], ["N", 0.6667, 0.6667, 0.218], ["N", 0.8333, 1.0, 0.218], ["N", 0.6667, 0.1667, 0.218], ["N", 0.8333, 0.5, 0.218], ["N", 0.0, 0.8333, 0.218], ["N", 1.0, 0.3333, 0.218], ["H", 0.3333, 1.0, 0.2381], ["H", 0.1667, 0.1667, 0.2381], ["H", 0.3333, 0.5, 0.2381], ["H", 0.5, 0.8333, 0.2381], ["H", 0.6667, 0.6667, 0.2381], ["H", 0.6667, 0.1667, 0.2381], ["H", 0.8333, 0.5, 0.2381], ["H", 0.0, 0.8333, 0.2381], ["H", 1.0, 0.3333, 0.2381], ["N", 0.6358, 0.8416, 0.5958], ["O", 0.9609, 0.7097, 0.7188], ["O", 0.7256, 0.3588, 0.5883], ["P", 0.5196, 0.2382, 0.6793], ["O", 0.4782, 0.3482, 0.9287], ["O", 0.4921, 0.9072, 0.6323], ["O", 0.1339, 0.2688, 0.8458], ["O", 0.9015, 0.9779, 0.6856], ["P", 0.8308, 0.9593, 0.8562], ["O", 0.5671, 0.2419, 0.7065], ["O", 0.5427, 0.6353, 0.7435], ["O", 0.0836, 0.9065, 0.6856], ["P", 0.1945, 0.5529, 0.868], ["O", 0.2142, 0.2262, 0.9245], ["P", 0.0598, 0.4125, 0.7105], ["O", 0.6643, 0.5468, 0.716], ["O", 0.0244, 0.6716, 0.6719], ["O", 0.5393, 0.747, 0.9385], ["O", 0.4839, 0.8229, 0.7322], ["O", 0.744, 0.8076, 0.9681], ["O", 0.6327, 0.4787, 0.7608], ["O", 0.8853, 0.5541, 0.7808], ["O", 0.8246, 0.5074, 0.6297], ["O", 0.7933, 0.4707, 0.6888], ["O", 0.7291, 0.8182, 0.8405], ["P", 0.0163, 0.1978, 0.8271], ["N", 0.3798, 0.3084, 0.6316], ["P", 0.3569, 0.0229, 0.9522], ["O", 0.4804, 0.0139, 0.9651], ["O", 0.5729, 0.5651, 0.8399], ["O", 0.7632, 0.3135, 0.9245], ["P", 0.9877, 0.7544, 0.6898], ["O", 0.7983, 0.5419, 0.9459], ["N", 0.005, 0.0696, 0.9608], ["N", 0.4114, 0.3683, 0.7306], ["O", 0.4951, 0.4673, 0.59], ["O", 0.7435, 0.064, 0.625], ["O", 0.7155, 0.486, 0.8982], ["P", 0.2895, 0.5009, 0.6922], ["P", 0.7045, 0.8026, 0.9377], ["N", 0.1438, 0.8054, 0.594], ["Dy", 0.8387, 0.5125, 0.7389], ["N", 0.7459, 0.0406, 0.8608], ["O", 0.7999, 0.6152, 0.5883], ["Dy", 0.5595, 0.26, 0.8989], ["O", 0.4947, 0.5417, 0.9662], ["O", 0.9933, 0.1198, 0.6341], ["N", 0.2936, 0.3919, 0.6709], ["P", 0.2268, 0.2849, 0.7899], ["O", 0.639, 0.1483, 0.8271], ["P", 0.7005, 0.5342, 0.6862], ["O", 0.3721, 0.3345, 0.8857], ["O", 0.364, 0.1471, 0.6722], ["P", 0.8347, 0.5432, 0.8086], ["O", 0.3905, 0.0573, 0.9234], ["P", 0.8681, 0.0766, 0.9459], ["O", 0.1861, 0.3358, 0.9655], ["O", 0.9998, 0.4542, 0.7334], ["P", 0.801, 0.6114, 0.9167], ["P", 0.5981, 0.9542, 0.6098], ["O", 0.5076, 0.2603, 0.8521], ["O", 0.1869, 0.6834, 0.8674], ["P", 0.1411, 0.662, 0.6036], ["O", 0.9325, 0.0369, 0.8305], ["P", 0.6427, 0.2918, 0.8376], ["O", 0.9345, 0.312, 0.628], ["P", 0.3682, 0.3665, 0.9147], ["O", 0.2481, 0.6414, 0.5882], ["Dy", 0.9578, 0.4572, 0.6605], ["O", 0.6656, 0.3159, 0.9678], ["O", 0.3203, 0.6265, 0.9626], ["P", 0.9053, 0.1684, 0.6199], ["P", 0.8243, 0.5001, 0.6007], ["O", 0.0598, 0.2238, 0.7977], ["Dy", 0.1307, 0.1075, 0.6702], ["O", 0.596, 0.2143, 0.6561], ["O", 0.9446, 0.3001, 0.6937], ["N", 0.6912, 0.4027, 0.8158], ["O", 0.9843, 0.2167, 0.9308], ["O", 0.3761, 0.2005, 0.5894], ["P", 0.5482, 0.4965, 0.7398], ["N", 0.8046, 0.7052, 0.6786], ["O", 0.2346, 0.3251, 0.5909], ["P", 0.4209, 0.5932, 0.9471], ["O", 0.9208, 0.1644, 0.5889], ["O", 0.0815, 0.9943, 0.5873], ["P", 0.2493, 0.2881, 0.7301], ["O", 0.3062, 0.4351, 0.7981], ["N", 0.1609, 0.5308, 0.6884], ["N", 0.7522, 0.3, 0.8623], ["O", 0.9475, 0.5697, 0.8286], ["O", 0.9306, 0.4331, 0.9638], ["O", 0.1939, 0.9915, 0.6305], ["P", 0.7627, 0.1732, 0.8473], ["Dy", 0.4307, 0.0787, 0.629], ["P", 0.0828, 0.9026, 0.6102], ["O", 0.7931, 0.6665, 0.8121], ["O", 0.8149, 0.6657, 0.8607], ["N", 0.4424, 0.6226, 0.697], ["O", 0.2779, 0.2046, 0.8059], ["Dy", 0.3716, 0.3764, 0.84], ["O", 0.9514, 0.6784, 0.9082], ["Dy", 0.7057, 0.7268, 0.6242], ["O", 0.2205, 0.8826, 0.9605], ["P", 0.7249, 0.672, 0.8395], ["O", 0.1765, 0.1588, 0.714], ["N", 0.7702, 0.9583, 0.9273], ["P", 0.1126, 0.2176, 0.9459], ["P", 0.7698, 0.8429, 0.6826], ["O", 0.9821, 0.536, 0.5892], ["O", 0.7953, 0.1208, 0.9663], ["O", 0.5088, 0.5732, 0.6411], ["N", 0.7298, 0.6998, 0.9217], ["P", 0.7916, 0.3947, 0.9495], ["O", 0.9039, 0.2465, 0.8295], ["O", 0.1943, 0.2451, 0.7602], ["P", 0.524, 0.7294, 0.72], ["N", 0.2011, 0.4002, 0.7202], ["O", 0.9079, 0.946, 0.8781], ["O", 0.3365, 0.1394, 0.9658], ["Dy", 0.9308, 0.5545, 0.8713], ["O", 0.9405, 0.8187, 0.6224], ["O", 0.127, 0.6227, 0.6314], ["P", 0.431, 0.4306, 0.6537], ["N", 0.5562, 0.419, 0.6715], ["O", 0.0602, 0.4323, 0.8775], ["N", 0.5506, 0.0416, 0.5913], ["O", 0.687, 0.832, 0.6583], ["N", 0.3554, 0.4989, 0.9221], ["O", 0.684, 0.8131, 0.7091], ["P", 0.3684, 0.3293, 0.6013], ["O", 0.3153, 0.5424, 0.8589]]}, "definitions": "The barrier for holes is the channel's valence edge less the insulator's, and that for electrons is the insulator's conduction edge less the channel's. By our own rule, the glass's valence edge passes over one filled level for every 20 anions, which in oxides usually puts it 0.2 to 0.7 eV under the highest, and with nitrogen can put it further. Its conduction edge passes over up to as many empty levels that are spread over fewer than ten atoms.", "run_times": ["r²SCAN and HSE06 on the channel's crystal in our DFT code (4 atoms): 11 s on 16 vCPUs (Intel Xeon).", "melt, quench and vibrations of the glass with PET-MAD, 6 runs (108 atoms): 1,789 to 2,422 s each on 4 vCPUs (AMD EPYC).", "r²SCAN relaxation of the glass in our DFT code, 5 runs (108 atoms): 237 to 2,821 s each on 16 vCPUs (AMD EPYC, Intel Xeon).", "levels of the glass in our DFT code, once with HSE06 and twice with dielectric-dependent PBE0, 5 runs (108 atoms): 216 to 279 s each on 16 vCPUs (AMD EPYC).", "r²SCAN relaxation of the glass in our DFT code, with no result: 539 s on 16 vCPUs (AMD EPYC).", "melt and quench of the insulator on the channel with PET-MAD, 10 runs (300 atoms): 807 to 5,906 s each on 16 vCPUs (AMD EPYC, Intel Xeon).", "r²SCAN relaxation of the stack in our DFT code, 10 runs (390 atoms): 455 to 2,543 s each on 16 vCPUs (AMD EPYC, Intel Xeon)."]}